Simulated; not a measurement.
{"series": "added HX (1.0 per nm², or 1/12 for each (1×1) cell of the unreconstructed face), on 4H-SiC(000-1), with one H on each top C atom", "what_changes": "the halogen X", "about": "These values are gathered from the members' own records, and the series may have further members that aren't given here. A pair of members is compared in the methods that have both. The methods disagree on it if two put it in opposite orders, each by more than any stated margin, and it's otherwise too close to tell if one is within that margin. Signs are counted likewise. A percentage is null where the mean size is within the margin. Agreement between methods doesn't show that they're right.", "quantities": [{"quantity": "the mean energy of HX(g) → HX(surface, split or whole), in eV", "methods_and_checks": ["r²SCAN+rVV10, on the lowest structures that a search on learned potentials and DFT's relaxations found. A mean or a change counts from the starting surface. RPBE, rev-vdW-DF2 and HSE06 are single points on the r²SCAN+rVV10 structures and lattice, and of those only rev-vdW-DF2 has dispersion. The cell keeps the untreated lattice, so a modified layer can be strained. Energies have no zero-point, thermal or spin–orbit terms, and none is a barrier. Against measurements, r²SCAN+rVV10 overbound atoms on metals by a mean 12% of their bonds (28% for halogens), where RPBE erred by 5%, and its shifts of levels were off by 38%. Both missed our marks. No binding energy was checked on a semiconductor."], "members": [{"member": "F", "note": "Back bonds broken in the cell: 1. Added atoms that lie beneath a neighbour: 0. Still whole: 0 of the 1 HF.", "r²SCAN+rVV10": -0.95, "RPBE": -0.54, "rev-vdW-DF2": -0.82, "HSE06": -0.67}, {"member": "Cl", "note": "Back bonds broken in the cell: 1. Added atoms that lie beneath a neighbour: 0. Still whole: 0 of the 1 HCl.", "r²SCAN+rVV10": -0.54, "RPBE": -0.13, "rev-vdW-DF2": -0.46, "HSE06": -0.26}], "agreement": {"margin": 0.03, "all methods": {"on_each_member's_sign": {"agree": 2, "disagree": 0}, "on_each_pair's_order": {"agree": 1, "disagree": 0}}, "RPBE against r²SCAN+rVV10": {"on_each_member's_sign": {"agree": 2, "disagree": 0}, "on_each_pair's_order": {"agree": 1, "disagree": 0}, "mean_difference": 0.41, "mean_absolute_difference_as_percent_of_the_mean_size": 55.0, "mean_absolute_difference_in_changes_between_members_as_percent_of_their_mean_size": 0.0}, "rev-vdW-DF2 against r²SCAN+rVV10": {"on_each_member's_sign": {"agree": 2, "disagree": 0}, "on_each_pair's_order": {"agree": 1, "disagree": 0}, "mean_difference": 0.105, "mean_absolute_difference_as_percent_of_the_mean_size": 14.1, "mean_absolute_difference_in_changes_between_members_as_percent_of_their_mean_size": 12.2}, "HSE06 against r²SCAN+rVV10": {"on_each_member's_sign": {"agree": 2, "disagree": 0}, "on_each_pair's_order": {"agree": 1, "disagree": 0}, "mean_difference": 0.28, "mean_absolute_difference_as_percent_of_the_mean_size": 37.6, "mean_absolute_difference_in_changes_between_members_as_percent_of_their_mean_size": 0.0}}}, {"quantity": "the rise of the vacuum level over the slab's inside, in eV", "methods_and_checks": ["r²SCAN+rVV10, on the lowest structures that a search on learned potentials and DFT's relaxations found. A mean or a change counts from the starting surface. RPBE, rev-vdW-DF2 and HSE06 are single points on the r²SCAN+rVV10 structures and lattice, and of those only rev-vdW-DF2 has dispersion. The cell keeps the untreated lattice, so a modified layer can be strained. Energies have no zero-point, thermal or spin–orbit terms, and none is a barrier. Against measurements, r²SCAN+rVV10 overbound atoms on metals by a mean 12% of their bonds (28% for halogens), where RPBE erred by 5%, and its shifts of levels were off by 38%. Both missed our marks. No binding energy was checked on a semiconductor. A rebuilt layer's shift of levels depends on the structure that its search ended in, which all the methods share. In 76 such layers a second search moved it by a mean 22% (0.24 eV) in r²SCAN+rVV10, and by up to 2 eV, with a change of sign. It moved 78 plain overlayers' shifts by a mean 4%, and seven of those by 0.05 to 0.5 eV."], "members": [{"member": "F", "r²SCAN+rVV10": 0.52, "RPBE": 0.51, "rev-vdW-DF2": 0.51, "HSE06": 0.54}, {"member": "Cl", "r²SCAN+rVV10": 0.74, "RPBE": 0.73, "rev-vdW-DF2": 0.71, "HSE06": 0.75}], "agreement": {"margin": 0.03, "all methods": {"on_each_member's_sign": {"agree": 2, "disagree": 0}, "on_each_pair's_order": {"agree": 1, "disagree": 0}}, "RPBE against r²SCAN+rVV10": {"on_each_member's_sign": {"agree": 2, "disagree": 0}, "on_each_pair's_order": {"agree": 1, "disagree": 0}, "mean_difference": -0.01, "mean_absolute_difference_as_percent_of_the_mean_size": 1.6, "mean_absolute_difference_in_changes_between_members_as_percent_of_their_mean_size": 0.0}, "rev-vdW-DF2 against r²SCAN+rVV10": {"on_each_member's_sign": {"agree": 2, "disagree": 0}, "on_each_pair's_order": {"agree": 1, "disagree": 0}, "mean_difference": -0.02, "mean_absolute_difference_as_percent_of_the_mean_size": 3.2, "mean_absolute_difference_in_changes_between_members_as_percent_of_their_mean_size": 9.1}, "HSE06 against r²SCAN+rVV10": {"on_each_member's_sign": {"agree": 2, "disagree": 0}, "on_each_pair's_order": {"agree": 1, "disagree": 0}, "mean_difference": 0.015, "mean_absolute_difference_as_percent_of_the_mean_size": 2.4, "mean_absolute_difference_in_changes_between_members_as_percent_of_their_mean_size": 4.5}}}, {"quantity": "the energy to take off SiX(g), in eV", "methods_and_checks": ["r²SCAN+rVV10. Each value is one local removal from the lowest structure that a search found, with ligands from within 5 Å. What stays behind was only relaxed, so a value is an upper bound, and can jump by several eV between members with the atom that was within reach and how well its hole heals. All the methods share those structures, so their agreement doesn't make such a jump a trend in etching. None has been checked against a measurement. RPBE, rev-vdW-DF2 and HSE06 are single points on the r²SCAN+rVV10 structures and lattice, and of those only rev-vdW-DF2 has dispersion. The cell keeps the untreated lattice, so a modified layer can be strained. Energies have no zero-point, thermal or spin–orbit terms, and none is a barrier."], "members": [{"member": "F", "note": "Bonds cut: 3 C–Si. It had 1 of its 1 ligand already. With the rest in its lowest known form it would be 8.96 eV in r²SCAN+rVV10.", "r²SCAN+rVV10": 9.1, "RPBE": 8.19, "rev-vdW-DF2": 8.93, "HSE06": 9.06}, {"member": "Cl", "note": "Bonds cut: 3 C–Si. It had 1 of its 1 ligand already. With the rest in its lowest known form it would be 8.77 eV in r²SCAN+rVV10.", "r²SCAN+rVV10": 8.9, "RPBE": 7.96, "rev-vdW-DF2": 8.8, "HSE06": 8.83}], "agreement": {"margin": 0.03, "all methods": {"on_each_member's_sign": {"agree": 2, "disagree": 0}, "on_each_pair's_order": {"agree": 1, "disagree": 0}}, "RPBE against r²SCAN+rVV10": {"on_each_member's_sign": {"agree": 2, "disagree": 0}, "on_each_pair's_order": {"agree": 1, "disagree": 0}, "mean_difference": -0.925, "mean_absolute_difference_as_percent_of_the_mean_size": 10.3, "mean_absolute_difference_in_changes_between_members_as_percent_of_their_mean_size": 15.0}, "rev-vdW-DF2 against r²SCAN+rVV10": {"on_each_member's_sign": {"agree": 2, "disagree": 0}, "on_each_pair's_order": {"agree": 1, "disagree": 0}, "mean_difference": -0.135, "mean_absolute_difference_as_percent_of_the_mean_size": 1.5, "mean_absolute_difference_in_changes_between_members_as_percent_of_their_mean_size": 35.0}, "HSE06 against r²SCAN+rVV10": {"on_each_member's_sign": {"agree": 2, "disagree": 0}, "on_each_pair's_order": {"agree": 1, "disagree": 0}, "mean_difference": -0.055, "mean_absolute_difference_as_percent_of_the_mean_size": 0.6, "mean_absolute_difference_in_changes_between_members_as_percent_of_their_mean_size": 15.0}}}]}